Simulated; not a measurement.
{"material": "amorphous Ta₀.₆Hf₀.₄O₂.₃ on GaN", "family": "amorphous insulators on GaN and silicon carbide", "design": {"channel": "GaN", "host": "Ta", "guest": "Hf", "share": 0.4, "nitrogen": 0}, "what": "one cell of amorphous Ta₀.₆Hf₀.₄O₂.₃", "formula": "Hf12Ta18O69", "method": "Quenched from the melt with the learned potential PET-MAD, which also gave the vibrations, and relaxed with its cell in r²SCAN (our DFT code). The gap with vibrations is from one snapshot, so its difference from the gap at rest is noisy. A gap is at Γ. It passes over one filled level for every 20 anions, and up to as many empty ones that are spread over fewer than ten atoms. The optical permittivity is from r²SCAN in VASP.", "check_against_measurements": {"summary": "Barriers for holes were compared with 18 photoemission values from three groups, mostly of simple oxides on GaN. A change of insulator within one group's values was 0.63 eV off, against 1.03 eV for predicting no change, but among the metal oxides alone it was hardly better than predicting no change. Barriers for electrons failed the same check (1.6 eV off, no better than no change), and oxynitrides, the interface's own dipole and the other properties are unchecked.", "properties": {"barrier for holes": {"bar": "missed, with an error in a change of 0.63 eV, where 0.5 was allowed and predicting no change gives 1.03", "least_change_taken_as_resolved": "0.65 eV"}}, "failed": {"barrier for electrons": "an error in a change of 1.63 eV, against a bar of 0.50 and 1.60 for predicting no change"}}, "known_limit": "Against 12 measured cases on GaN and SiC, ten of this method's conduction edges were within about 0.8 eV, as often high as low. MgO's was about 3 eV too low, and that of an oxide of Al and Ti 1.5 eV too high. So a change in the barrier for electrons between insulators was no better than predicting none.", "caveats": ["By our own rule, a cell is partly crystallised if its cations' strongest Bragg peak is over half a perfect crystal's. Glassy ones have 0.15 to 0.4 of it, and some lie between.", "The hybrid's gaps of these glasses can miss those of real films by about 2 eV either way. Silica's is 9.9 eV against a measured 8.9 (Afanas'ev and Stesmans, 2000), and MgO's barriers on GaN are 2.3 eV for holes and 0.1 for electrons, against a measured 1.2 and 2.8 (Supardan and colleagues, 2019)."], "quench_ps": 14.1, "partly_crystallised": false, "density_g_cm3": 7.908, "optical_permittivity_zz": 4.193, "gap_ev": {"r2scan": 4.177, "hse06": 5.269, "dielectric_dependent_pbe0": 5.93, "dielectric_dependent_pbe0_with_vibrations": 5.632}, "cations": {"Hf": {"anions_around": 6.333, "median_bond_angstrom": 2.097}, "Ta": {"anions_around": 5.611, "median_bond_angstrom": 1.958}}, "largest_force_left_ev_angstrom": 0.017, "structure_from_learned_potential": {"lattice_angstrom": [[11.138, 0.0, 0.0], [0.0, 11.138, 0.0], [0.0, 0.0, 11.138]], "sites_fractional": [["O", 0.3268, 0.5039, 0.8553], ["Hf", 0.1266, 0.0373, 0.4541], ["Ta", 0.2021, 0.12, 0.7507], ["O", 0.0702, 0.8758, 0.0493], ["O", 0.9384, 0.0376, 0.4472], ["O", 0.7947, 0.8333, 0.8657], ["O", 0.487, 0.7267, 0.159], ["Hf", 0.6528, 0.4947, 0.8064], ["O", 0.9622, 0.423, 0.278], ["O", 0.1816, 0.9438, 0.721], ["Ta", 0.4603, 0.0079, 0.4571], ["O", 0.64, 0.3712, 0.3931], ["O", 0.7823, 0.5538, 0.1671], ["O", 0.5389, 0.9555, 0.593], ["O", 0.3209, 0.2207, 0.6931], ["Ta", 0.1417, 0.7876, 0.6653], ["O", 0.643, 0.0188, 0.8544], ["O", 0.5154, 0.5929, 0.9411], ["Ta", 0.8823, 0.687, 0.8607], ["O", 0.3418, 0.3216, 0.0065], ["O", 0.4828, 0.3623, 0.5584], ["Ta", 0.7707, 0.7044, 0.4428], ["O", 0.2772, 0.0811, 0.8935], ["O", 0.1179, 0.8529, 0.5074], ["Ta", 0.0476, 0.0193, 0.1336], ["O", 0.7822, 0.1479, 0.9728], ["O", 0.1738, 0.1877, 0.3815], ["O", 0.5001, 0.5543, 0.7151], ["Ta", 0.5538, 0.1561, 0.1784], ["O", 0.9465, 0.3989, 0.0261], ["Hf", 0.5917, 0.8623, 0.2355], ["O", 0.4875, 0.0269, 0.2782], ["O", 0.0187, 0.758, 0.7817], ["O", 0.0213, 0.141, 0.0134], ["O", 0.283, 0.5695, 0.1125], ["O", 0.0836, 0.9457, 0.2952], ["O", 0.8637, 0.9941, 0.1511], ["Ta", 0.1611, 0.5168, 0.5034], ["O", 0.534, 0.3501, 0.8324], ["O", 0.7053, 0.1828, 0.2385], ["O", 0.5178, 0.1683, 0.4662], ["Ta", 0.8245, 0.0748, 0.3163], ["Hf", 0.9271, 0.2674, 0.9004], ["O", 0.0486, 0.6448, 0.2016], ["O", 0.4524, 0.833, 0.3758], ["Ta", 0.8849, 0.1112, 0.6058], ["Hf", 0.1621, 0.7166, 0.0565], ["O", 0.749, 0.3418, 0.8734], ["Ta", 0.4045, 0.6763, 0.8111], ["O", 0.201, 0.4205, 0.3646], ["O", 0.5253, 0.7896, 0.795], ["Ta", 0.4774, 0.3768, 0.3852], ["O", 0.8056, 0.9732, 0.6461], ["O", 0.9899, 0.6376, 0.9877], ["Ta", 0.9383, 0.5181, 0.1408], ["O", 0.5453, 0.2012, 0.0151], ["O", 0.6356, 0.1889, 0.6949], ["O", 0.5276, 0.4746, 0.1272], ["O", 0.6593, 0.7014, 0.3174], ["O", 0.0708, 0.6381, 0.5888], ["Ta", 0.3923, 0.4786, 0.0244], ["Hf", 0.6339, 0.625, 0.0914], ["O", 0.7005, 0.4221, 0.643], ["Ta", 0.6552, 0.27, 0.5491], ["O", 0.6043, 0.9981, 0.1031], ["Hf", 0.7479, 0.9592, 0.0026], ["O", 0.7246, 0.9383, 0.3349], ["Ta", 0.0912, 0.307, 0.2913], ["Hf", 0.3921, 0.3907, 0.7203], ["O", 0.2341, 0.7828, 0.2102], ["Hf", 0.6559, 0.8907, 0.7102], ["Hf", 0.0865, 0.7674, 0.3375], ["Ta", 0.8861, 0.4485, 0.6221], ["O", 0.8265, 0.5899, 0.7327], ["O", 0.1502, 0.3212, 0.1426], ["O", 0.8943, 0.1511, 0.7668], ["O", 0.2705, 0.4686, 0.6118], ["Hf", 0.2063, 0.2041, 0.0092], ["O", 0.3034, 0.0176, 0.5001], ["O", 0.294, 0.717, 0.6816], ["Ta", 0.6456, 0.2001, 0.8744], ["O", 0.746, 0.1383, 0.468], ["O", 0.4339, 0.5332, 0.3587], ["O", 0.9699, 0.1667, 0.2577], ["O", 0.9138, 0.7668, 0.3834], ["Hf", 0.3703, 0.6926, 0.2928], ["O", 0.0251, 0.4146, 0.5226], ["O", 0.7058, 0.7654, 0.5846], ["O", 0.8421, 0.2851, 0.5717], ["O", 0.447, 0.2705, 0.2517], ["O", 0.8247, 0.5555, 0.4873], ["O", 0.1176, 0.2389, 0.8417], ["O", 0.2871, 0.7326, 0.9266], ["O", 0.953, 0.3971, 0.7641], ["O", 0.2188, 0.656, 0.4048], ["O", 0.0674, 0.1143, 0.6139], ["O", 0.7018, 0.7993, 0.0924], ["O", 0.7418, 0.5987, 0.9377], ["O", 0.2058, 0.0792, 0.1372]]}, "structure_after_r2scan": {"lattice_angstrom": [[10.878, -0.048, -0.193], [-0.048, 11.296, -0.201], [-0.193, -0.201, 11.12]], "sites_fractional": [["O", 0.3267, 0.5113, 0.8558], ["Hf", 0.122, 0.0336, 0.467], ["Ta", 0.2021, 0.1204, 0.7618], ["O", 0.0692, 0.8736, 0.0305], ["O", 0.932, 0.0389, 0.4418], ["O", 0.8022, 0.833, 0.8654], ["O", 0.486, 0.7228, 0.1488], ["Hf", 0.6558, 0.4925, 0.8136], ["O", 0.0246, 0.4684, 0.2824], ["O", 0.1883, 0.9482, 0.7208], ["Ta", 0.4617, 0.9999, 0.4495], ["O", 0.6162, 0.3605, 0.4009], ["O", 0.801, 0.5393, 0.166], ["O", 0.5431, 0.9541, 0.5892], ["O", 0.3111, 0.2237, 0.6976], ["Ta", 0.145, 0.7901, 0.6666], ["O", 0.6462, 0.019, 0.8457], ["O", 0.5267, 0.5963, 0.9414], ["Ta", 0.8889, 0.6868, 0.8592], ["O", 0.3274, 0.3352, 0.0125], ["O", 0.4628, 0.3606, 0.5576], ["Ta", 0.7697, 0.6918, 0.4319], ["O", 0.2848, 0.0932, 0.9048], ["O", 0.1131, 0.8513, 0.5093], ["Ta", 0.0589, 0.0062, 0.1293], ["O", 0.7809, 0.1495, 0.9765], ["O", 0.1622, 0.1865, 0.4073], ["O", 0.5021, 0.5511, 0.7157], ["Ta", 0.535, 0.1528, 0.1709], ["O", 0.982, 0.3922, 0.0311], ["Hf", 0.585, 0.8665, 0.2187], ["O", 0.4767, 0.0232, 0.2676], ["O", 0.0301, 0.7587, 0.7852], ["O", 0.0189, 0.1358, 0.0265], ["O", 0.2843, 0.5759, 0.115], ["O", 0.0838, 0.9492, 0.2951], ["O", 0.8699, 0.0053, 0.1584], ["Ta", 0.1609, 0.5196, 0.5], ["O", 0.5268, 0.3578, 0.8425], ["O", 0.6869, 0.1808, 0.241], ["O", 0.5035, 0.1615, 0.4664], ["Ta", 0.8137, 0.0784, 0.3155], ["Hf", 0.9225, 0.2646, 0.9089], ["O", 0.0414, 0.6744, 0.1855], ["O", 0.462, 0.8296, 0.3669], ["Ta", 0.874, 0.1093, 0.6053], ["Hf", 0.1723, 0.7218, 0.0491], ["O", 0.7473, 0.3444, 0.8864], ["Ta", 0.4152, 0.6767, 0.8109], ["O", 0.251, 0.4004, 0.3942], ["O", 0.5404, 0.7856, 0.7935], ["Ta", 0.4378, 0.3799, 0.3843], ["O", 0.8173, 0.9646, 0.6478], ["O", 0.009, 0.6257, 0.9762], ["Ta", 0.962, 0.5241, 0.1347], ["O", 0.5349, 0.1963, 0.0066], ["O", 0.6174, 0.1984, 0.6963], ["O", 0.537, 0.4774, 0.1212], ["O", 0.6653, 0.6931, 0.2929], ["O", 0.072, 0.6399, 0.5831], ["Ta", 0.3946, 0.4852, 0.021], ["Hf", 0.6491, 0.6255, 0.1005], ["O", 0.6997, 0.4183, 0.6486], ["Ta", 0.6405, 0.2693, 0.5407], ["O", 0.5957, 0.9969, 0.0907], ["Hf", 0.7447, 0.9626, 0.9971], ["O", 0.7168, 0.939, 0.328], ["Ta", 0.0807, 0.306, 0.3226], ["Hf", 0.3858, 0.3918, 0.7196], ["O", 0.2391, 0.7899, 0.2099], ["Hf", 0.6618, 0.8851, 0.702], ["Hf", 0.09, 0.7712, 0.3355], ["Ta", 0.8817, 0.442, 0.6179], ["O", 0.8305, 0.5926, 0.728], ["O", 0.156, 0.2902, 0.1821], ["O", 0.8688, 0.1658, 0.7632], ["O", 0.2597, 0.4845, 0.626], ["Hf", 0.2013, 0.207, 0.0244], ["O", 0.3028, 0.001, 0.4915], ["O", 0.3006, 0.7236, 0.6815], ["Ta", 0.6403, 0.2017, 0.8709], ["O", 0.7302, 0.125, 0.4758], ["O", 0.445, 0.5375, 0.3524], ["O", 0.9374, 0.2116, 0.2914], ["O", 0.9151, 0.7569, 0.3834], ["Hf", 0.375, 0.6879, 0.2838], ["O", 0.0285, 0.4063, 0.5068], ["O", 0.7046, 0.7621, 0.5689], ["O", 0.8345, 0.2838, 0.5587], ["O", 0.4339, 0.2701, 0.2456], ["O", 0.8196, 0.546, 0.481], ["O", 0.108, 0.2318, 0.8533], ["O", 0.3019, 0.7376, 0.9281], ["O", 0.9488, 0.3939, 0.7601], ["O", 0.2174, 0.6482, 0.3924], ["O", 0.0573, 0.111, 0.6252], ["O", 0.7048, 0.804, 0.086], ["O", 0.7575, 0.5999, 0.9421], ["O", 0.2184, 0.0672, 0.1329]]}, "run_times": ["r²SCAN and HSE06 on the channel's crystal in our DFT code (4 atoms): 11 s on 16 vCPUs (Intel Xeon).", "melt, quench and vibrations of the glass with PET-MAD, 6 runs (99 atoms): 2,014 to 2,420 s each on 4 vCPUs (AMD EPYC).", "r²SCAN relaxation of the glass in our DFT code, 6 runs (99 atoms): 110 to 450 s each on 16 vCPUs (AMD EPYC, Intel Xeon).", "levels of the glass in our DFT code, once with HSE06 and twice with dielectric-dependent PBE0, 6 runs (99 atoms): 310 to 580 s each on 16 vCPUs (AMD EPYC, Intel Xeon).", "melt and quench of the insulator on the channel with PET-MAD, 10 runs (276 atoms): 1,112 to 1,823 s each on 16 vCPUs (AMD EPYC, Intel Xeon).", "r²SCAN relaxation of the stack in our DFT code, 10 runs (366 atoms): 374 to 1,353 s each on 16 vCPUs (AMD EPYC, Intel Xeon)."]}